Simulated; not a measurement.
{"material": "amorphous Hf₆₀Al₁₆Zr₁₆Si₈ oxide", "nominal_atomic_percent": {"Al": 5.48, "Hf": 20.55, "O": 65.75, "Si": 2.74, "Zr": 5.48}, "how_its_cells_were_made": "The learned potential PET-MAD-S 1.6 cooled 6 melts of about 101 atoms (starting temperature 4200 to 4500 K) at 93 to 99 K/ps, with its pressure corrected to DFT's, to 45% of their starting temperature, and then to 300 K in a few ps. VASP, in r²SCAN+rVV10 without spin, then relaxed each glass's atoms and volume at 0 K. Springs kept the hot anions from pairing. So fast a quench leaves more disorder than a real glass has, and the composition may really crystallise or unmix.", "cell": "Number 2 of 6. One cell's values scatter about the glass's.", "atoms_in_the_cell": {"Al": 6, "Hf": 21, "O": 67, "Si": 2, "Zr": 6}, "structure": {"method": "A learned potential's quench, last relaxed in r²SCAN+rVV10 by our DFT code.", "cubic_cell_side_angstrom": 10.686, "positions_angstrom": {"Al": [[6.58, 1.61, 5.68], [2.74, 0.68, 6.24], [9.34, 7.3, 6.96], [5.66, 10.0, 0.31], [8.88, 5.32, 9.11], [5.93, 6.83, 6.83]], "Hf": [[4.49, 1.62, 8.72], [0.52, 7.78, 1.6], [6.3, 7.74, 3.61], [7.52, 4.48, 6.0], [0.36, 4.11, 0.52], [5.56, 4.7, 3.28], [8.13, 10.55, 3.12], [9.59, 5.49, 3.66], [2.12, 3.42, 3.74], [1.46, 3.51, 8.02], [1.0, 7.16, 9.05], [3.89, 8.64, 6.89], [3.4, 2.91, 0.7], [8.04, 7.55, 0.8], [9.96, 2.03, 5.32], [7.19, 9.74, 8.53], [2.59, 9.91, 9.76], [1.17, 6.14, 5.87], [0.91, 10.43, 3.84], [6.35, 4.41, 0.12], [4.17, 3.57, 6.14]], "O": [[5.31, 5.84, 9.74], [10.19, 2.13, 0.52], [4.27, 8.85, 0.15], [2.46, 8.45, 8.35], [4.22, 6.7, 7.58], [5.82, 0.25, 9.4], [8.09, 2.31, 6.46], [5.46, 2.14, 7.01], [7.0, 8.9, 10.34], [2.72, 7.27, 5.54], [4.84, 9.07, 3.14], [0.98, 8.39, 3.64], [8.65, 1.85, 3.51], [3.56, 1.79, 5.04], [3.67, 4.26, 8.12], [7.25, 5.73, 4.06], [4.57, 6.57, 3.21], [0.67, 2.03, 3.8], [7.06, 0.01, 6.59], [0.9, 5.28, 3.91], [5.03, 3.02, 10.08], [8.72, 8.98, 7.16], [9.66, 4.23, 2.03], [9.3, 3.97, 5.0], [6.21, 3.26, 4.82], [6.27, 6.64, 1.53], [8.1, 0.59, 1.22], [2.52, 7.24, 1.94], [10.52, 2.48, 7.29], [4.52, 4.64, 1.34], [9.84, 6.5, 5.42], [3.32, 9.84, 5.31], [1.91, 3.35, 10.0], [7.33, 8.88, 2.21], [5.38, 0.47, 1.57], [2.81, 2.08, 7.46], [2.89, 6.24, 9.9], [10.19, 10.28, 2.39], [1.89, 3.95, 1.78], [6.37, 0.6, 4.19], [9.39, 7.01, 2.32], [10.14, 4.05, 9.28], [2.57, 10.29, 2.85], [0.45, 7.69, 7.08], [9.57, 6.82, 8.69], [5.85, 8.5, 7.76], [1.04, 0.51, 5.74], [1.44, 8.53, 10.67], [3.87, 4.33, 4.26], [7.78, 8.86, 4.63], [9.66, 8.7, 0.33], [5.61, 5.08, 6.38], [6.8, 3.72, 1.98], [7.76, 3.01, 10.28], [0.37, 6.14, 0.28], [9.29, 0.03, 5.08], [7.95, 4.3, 8.01], [8.71, 0.48, 9.11], [7.68, 6.51, 6.77], [3.49, 2.21, 2.54], [5.33, 7.79, 5.43], [1.3, 5.5, 7.87], [3.35, 1.06, 10.35], [0.85, 0.17, 9.69], [7.98, 5.71, 10.53], [1.97, 4.04, 5.92], [3.62, 10.54, 7.8]], "Si": [[3.98, 5.71, 8.8], [8.2, 9.79, 5.87]], "Zr": [[8.82, 2.46, 8.54], [8.46, 2.56, 1.63], [4.21, 6.85, 0.91], [4.45, 0.48, 3.29], [9.93, 0.07, 0.13], [3.13, 8.13, 3.75]]}}, "density": {"method": "The volume that VASP's r²SCAN+rVV10 gave after the learned potential's quench.", "known_error": "It was 4% from the measured density (root mean square) in 45 oxide glasses and dense films.", "g_per_cm3": 7.6}, "thermal_conductivity": {"method": "Calculated by the harmonic theory of Allen and Feldman, in r²SCAN+rVV10 without spin, by our plane-wave PAW DFT code. That relaxed the cell's atoms again at its volume, to 0.003 eV/Å, and found its force constants by perturbation theory, at 500 eV and Γ. They were interpolated to 4×4×4 wavevectors, with the long-ranged forces of the Born charges. A mode's diffusivity sums its couplings to the others by the heat flux, and we gave that sum's delta function a Gaussian's standard deviation of 1.2 meV, which is four spacings of the lower half of the modes. The modes have Bose–Einstein statistics, and the structure is frozen at every temperature. Anharmonicity, the long free paths of sound waves, any electrons' heat and a film's interfaces are left out.", "known_error": "It usually reads low, and it failed its check on films. For about 55 bulk oxide glasses at room temperature, it gave a median 0.8 of the measured value, and 0.65 to 1.1 for eight in ten. About a quarter of those were measured as diffusivities, which we multiplied by our own heat capacities. For 19 oxide and nitride films the median was 0.8 too, but that range was 0.5 to 1.6, and it predicted the changes between one laboratory's films no better than assuming none. In–Zn and In–Ga–Zn oxides read 0.45 to 0.75, and no oxide of Hf or Zr could be checked. Other temperatures are nearly unchecked, and the cold values can be much lower still, as Si₃N₄'s was at 100 K.", "at_300_k_w_per_m_k": 0.876, "along_x_y_and_z_at_300_k_w_per_m_k": [0.898, 0.856, 0.873], "by_temperature_w_per_m_k": {"100 K": 0.406, "150 K": 0.578, "200 K": 0.71, "250 K": 0.806, "300 K": 0.876, "400 K": 0.964, "500 K": 1.01, "600 K": 1.04}}, "dielectric_response": {"method": "Perturbation theory in r²SCAN+rVV10 by our DFT code, on a shifted 2×2×2 mesh, with the ions' part from the harmonic modes at Γ. One soft mode can dominate that part in a cell.", "known_error": "These weren't themselves checked against measurements. In 356 oxide cells both constants were a median 2% above those of a method in VASP, whose static constant erred by about 25% against measured oxides. That one was 1.6 to 1.8 times too high for five of nine films with much La or Zr, and only 0.4 to 0.6 of the four highest measured constants, those of Nb₂O₅, SrTa₂O₆, LaLuO₃ and a bismuth borate.", "electronic_dielectric_constant": 4.14, "static_dielectric_constant": 19.1, "mean_born_charges_e": {"Al": 3.03, "Hf": 5.02, "O": -2.39, "Si": 3.43, "Zr": 4.98}}, "run_times": ["r²SCAN+rVV10 relaxation, perturbation theory with a field and Allen–Feldman sums in our DFT code (102 atoms): 750 s on 16 vCPUs (AMD EPYC)."]}